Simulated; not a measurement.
{"material": "amorphous Y₀.₇Si₀.₃O₁.₄₁N₀.₁₆ on GaN", "family": "amorphous insulators on GaN and silicon carbide", "design": {"channel": "GaN", "host": "Y", "guest": "Si", "share": 0.3, "nitrogen": 0.1}, "what": "one periodic stack of amorphous Y₀.₇Si₀.₃O₁.₄₁N₀.₁₆ and GaN(0001), with two interfaces", "formula": "Ga120Y30H18N128O68Si13", "method": "Quenched from the melt with the learned potential PET-MAD, and partly relaxed in r²SCAN with the channel's inner planes held. The barriers use this stack's line-up, HSE06 edges for the channel, and dielectric-dependent PBE0 edges for the vibrating glass. The channel is two mirrored halves, whose backs are capped with hydrogen and face each other across a gap.", "check_against_measurements": {"summary": "Barriers for holes were compared with 18 photoemission values from three groups, mostly of simple oxides on GaN. A change of insulator within one group's values was 0.63 eV off, against 1.03 eV for predicting no change, but among the metal oxides alone it was hardly better than predicting no change. Barriers for electrons failed the same check (1.6 eV off, no better than no change), and oxynitrides, the interface's own dipole and the other properties are unchecked.", "properties": {"barrier for holes": {"bar": "missed, with an error in a change of 0.63 eV, where 0.5 was allowed and predicting no change gives 1.03", "least_change_taken_as_resolved": "0.65 eV"}}, "failed": {"barrier for electrons": "an error in a change of 1.63 eV, against a bar of 0.50 and 1.60 for predicting no change"}}, "known_limit": "Against 12 measured cases on GaN and SiC, ten of this method's conduction edges were within about 0.8 eV, as often high as low. MgO's was about 3 eV too low, and that of an oxide of Al and Ti 1.5 eV too high. So a change in the barrier for electrons between insulators was no better than predicting none.", "caveats": ["By our own rule, a cell is partly crystallised if its cations' strongest Bragg peak is over half a perfect crystal's. Glassy ones have 0.15 to 0.4 of it, and some lie between.", "The hybrid's gaps of these glasses can miss those of real films by about 2 eV either way. Silica's is 9.9 eV against a measured 8.9 (Afanas'ev and Stesmans, 2000), and MgO's barriers on GaN are 2.3 eV for holes and 0.1 for electrons, against a measured 1.2 and 2.8 (Supardan and colleagues, 2019)."], "quench_ps": 13.8, "partly_crystallised": false, "strongest_bragg_peak_of_the_cations": 0.223, "barriers_ev": {"electrons": 2.213, "holes": 0.341}, "r2scan_gap_at_one_k_point_ev": 1.612, "largest_force_left_ev_angstrom": 0.124, "structure_from_learned_potential": {"lattice_angstrom": [[9.567, 5.524, 0.0], [-9.567, 5.524, 0.0], [0.0, 0.0, 47.663]], "sites_fractional": [["Ga", 0.0039, 0.5042, 0.5867], ["Ga", 0.168, 0.8408, 0.5891], ["Ga", 0.0024, 0.0016, 0.5868], ["Ga", 0.165, 0.3315, 0.5918], ["Ga", 0.3323, 0.6705, 0.5925], ["Ga", 0.3321, 0.1659, 0.5878], ["Ga", 0.5002, 0.5026, 0.5811], ["Ga", 0.6596, 0.8332, 0.5879], ["Ga", 0.4995, 0.0019, 0.588], ["Ga", 0.6735, 0.3352, 0.5895], ["Ga", 0.8318, 0.6732, 0.5878], ["Ga", 0.8347, 0.1698, 0.5873], ["N", 0.1686, 0.6734, 0.5762], ["N", 0.333, 0.0014, 0.5742], ["N", 0.1684, 0.1716, 0.5744], ["N", 0.3311, 0.5009, 0.5767], ["N", 0.4938, 0.8317, 0.5749], ["N", 0.5044, 0.3349, 0.5769], ["N", 0.664, 0.6689, 0.573], ["N", 0.8322, 0.0003, 0.576], ["N", 0.6693, 0.1707, 0.5746], ["N", 0.834, 0.5051, 0.5756], ["N", 0.0011, 0.8349, 0.5744], ["N", 0.0038, 0.3361, 0.5748], ["Ga", 0.1679, 0.6686, 0.5347], ["Ga", 0.333, 0.9993, 0.5339], ["Ga", 0.167, 0.1681, 0.5341], ["Ga", 0.3302, 0.5002, 0.5344], ["Ga", 0.4983, 0.8325, 0.5344], ["Ga", 0.5007, 0.3315, 0.5337], ["Ga", 0.6679, 0.6686, 0.5326], ["Ga", 0.8332, 0.0001, 0.5343], ["Ga", 0.6669, 0.1669, 0.5339], ["Ga", 0.8333, 0.5007, 0.5343], ["Ga", 0.001, 0.8336, 0.5338], ["Ga", 0.0011, 0.3334, 0.5341], ["N", 0.0, 0.5, 0.5208], ["N", 0.1667, 0.8333, 0.5208], ["N", 0.0, 0.0, 0.5208], ["N", 0.1667, 0.3333, 0.5208], ["N", 0.3333, 0.6667, 0.5208], ["N", 0.3333, 0.1667, 0.5208], ["N", 0.5, 0.5, 0.5208], ["N", 0.6667, 0.8333, 0.5208], ["N", 0.5, 0.0, 0.5208], ["N", 0.6667, 0.3333, 0.5208], ["N", 0.8333, 0.6667, 0.5208], ["N", 0.8333, 0.1667, 0.5208], ["Ga", 0.0, 0.5, 0.4797], ["Ga", 0.1667, 0.8333, 0.4797], ["Ga", 0.0, 0.0, 0.4797], ["Ga", 0.1667, 0.3333, 0.4797], ["Ga", 0.3333, 0.6667, 0.4797], ["Ga", 0.3333, 0.1667, 0.4797], ["Ga", 0.5, 0.5, 0.4797], ["Ga", 0.6667, 0.8333, 0.4797], ["Ga", 0.5, 0.0, 0.4797], ["Ga", 0.6667, 0.3333, 0.4797], ["Ga", 0.8333, 0.6667, 0.4797], ["Ga", 0.8333, 0.1667, 0.4797], ["N", 0.1667, 0.6667, 0.4663], ["N", 0.3333, 1.0, 0.4663], ["N", 0.1667, 0.1667, 0.4663], ["N", 0.3333, 0.5, 0.4663], ["N", 0.5, 0.8333, 0.4663], ["N", 0.5, 0.3333, 0.4663], ["N", 0.6667, 0.6667, 0.4663], ["N", 0.8333, 1.0, 0.4663], ["N", 0.6667, 0.1667, 0.4663], ["N", 0.8333, 0.5, 0.4663], ["N", 0.0, 0.8333, 0.4663], ["N", 1.0, 0.3333, 0.4663], ["Ga", 0.1667, 0.6667, 0.4252], ["Ga", 0.3333, 1.0, 0.4252], ["Ga", 0.1667, 0.1667, 0.4252], ["Ga", 0.3333, 0.5, 0.4252], ["Ga", 0.5, 0.8333, 0.4252], ["Ga", 0.5, 0.3333, 0.4252], ["Ga", 0.6667, 0.6667, 0.4252], ["Ga", 0.8333, 1.0, 0.4252], ["Ga", 0.6667, 0.1667, 0.4252], ["Ga", 0.8333, 0.5, 0.4252], ["Ga", 0.0, 0.8333, 0.4252], ["Ga", 1.0, 0.3333, 0.4252], ["N", 0.0, 0.5, 0.4118], ["N", 0.1667, 0.8333, 0.4118], ["N", 0.0, 0.0, 0.4118], ["N", 0.1667, 0.3333, 0.4118], ["N", 0.3333, 0.6667, 0.4118], ["N", 0.3333, 0.1667, 0.4118], ["N", 0.5, 0.5, 0.4118], ["N", 0.6667, 0.8333, 0.4118], ["N", 0.5, 0.0, 0.4118], ["N", 0.6667, 0.3333, 0.4118], ["N", 0.8333, 0.6667, 0.4118], ["N", 0.8333, 0.1667, 0.4118], ["Ga", 0.0, 0.5, 0.3707], ["Ga", 0.1667, 0.8333, 0.3707], ["Ga", 0.0, 0.0, 0.3707], ["Ga", 0.1667, 0.3333, 0.3707], ["Ga", 0.3333, 0.6667, 0.3707], ["Ga", 0.3333, 0.1667, 0.3707], ["Ga", 0.5, 0.5, 0.3707], ["Ga", 0.6667, 0.8333, 0.3707], ["Ga", 0.5, 0.0, 0.3707], ["Ga", 0.6667, 0.3333, 0.3707], ["Ga", 0.8333, 0.6667, 0.3707], ["Ga", 0.8333, 0.1667, 0.3707], ["N", 0.1667, 0.6667, 0.3573], ["N", 0.3333, 1.0, 0.3573], ["N", 0.1667, 0.1667, 0.3573], ["N", 0.3333, 0.5, 0.3573], ["N", 0.5, 0.8333, 0.3573], ["N", 0.5, 0.3333, 0.3573], ["N", 0.6667, 0.6667, 0.3573], ["N", 0.8333, 1.0, 0.3573], ["N", 0.6667, 0.1667, 0.3573], ["N", 0.8333, 0.5, 0.3573], ["N", 0.0, 0.8333, 0.3573], ["N", 1.0, 0.3333, 0.3573], ["H", 0.3333, 1.0, 0.3359], ["H", 0.1667, 0.1667, 0.3359], ["H", 0.3333, 0.5, 0.3359], ["H", 0.5, 0.8333, 0.3359], ["H", 0.6667, 0.6667, 0.3359], ["H", 0.6667, 0.1667, 0.3359], ["H", 0.8333, 0.5, 0.3359], ["H", 0.0, 0.8333, 0.3359], ["H", 1.0, 0.3333, 0.3359], ["Ga", 0.0013, 0.4966, 0.0033], ["Ga", 0.1691, 0.8292, 0.9993], ["Ga", 0.0091, 0.0007, 0.9989], ["Ga", 0.1724, 0.3315, 0.9985], ["Ga", 0.3283, 0.6599, 0.0019], ["Ga", 0.3393, 0.1705, 0.9969], ["Ga", 0.5027, 0.5019, 0.0045], ["Ga", 0.6754, 0.8311, 0.0015], ["Ga", 0.5049, 0.0005, 1.0], ["Ga", 0.6739, 0.3374, 0.997], ["Ga", 0.8406, 0.6674, 0.0028], ["Ga", 0.8398, 0.1659, 0.9963], ["N", 0.168, 0.6653, 0.0154], ["N", 0.3372, 0.0014, 0.012], ["N", 0.1732, 0.167, 0.0129], ["N", 0.3333, 0.498, 0.0146], ["N", 0.5034, 0.8283, 0.0121], ["N", 0.5056, 0.3331, 0.0125], ["N", 0.673, 0.6679, 0.0155], ["N", 0.839, 0.0004, 0.012], ["N", 0.6738, 0.169, 0.0118], ["N", 0.8348, 0.4981, 0.0143], ["N", 0.0058, 0.8346, 0.0139], ["N", 0.0032, 0.3283, 0.0128], ["Ga", 0.1668, 0.6673, 0.0555], ["Ga", 0.3335, 0.0006, 0.0536], ["Ga", 0.1681, 0.167, 0.0538], ["Ga", 0.3319, 0.4991, 0.0552], ["Ga", 0.5003, 0.8328, 0.0543], ["Ga", 0.5007, 0.3314, 0.054], ["Ga", 0.6678, 0.6674, 0.0559], ["Ga", 0.8351, 0.0014, 0.0538], ["Ga", 0.6688, 0.1679, 0.0533], ["Ga", 0.8326, 0.4988, 0.055], ["Ga", 0.0015, 0.8343, 0.0546], ["Ga", 0.0003, 0.3314, 0.054], ["N", 0.0, 0.5, 0.0679], ["N", 0.1667, 0.8333, 0.0679], ["N", 0.0, 0.0, 0.0679], ["N", 0.1667, 0.3333, 0.0679], ["N", 0.3333, 0.6667, 0.0679], ["N", 0.3333, 0.1667, 0.0679], ["N", 0.5, 0.5, 0.0679], ["N", 0.6667, 0.8333, 0.0679], ["N", 0.5, 0.0, 0.0679], ["N", 0.6667, 0.3333, 0.0679], ["N", 0.8333, 0.6667, 0.0679], ["N", 0.8333, 0.1667, 0.0679], ["Ga", 0.0, 0.5, 0.109], ["Ga", 0.1667, 0.8333, 0.109], ["Ga", 0.0, 0.0, 0.109], ["Ga", 0.1667, 0.3333, 0.109], ["Ga", 0.3333, 0.6667, 0.109], ["Ga", 0.3333, 0.1667, 0.109], ["Ga", 0.5, 0.5, 0.109], ["Ga", 0.6667, 0.8333, 0.109], ["Ga", 0.5, 0.0, 0.109], ["Ga", 0.6667, 0.3333, 0.109], ["Ga", 0.8333, 0.6667, 0.109], ["Ga", 0.8333, 0.1667, 0.109], ["N", 0.1667, 0.6667, 0.1224], ["N", 0.3333, 1.0, 0.1224], ["N", 0.1667, 0.1667, 0.1224], ["N", 0.3333, 0.5, 0.1224], ["N", 0.5, 0.8333, 0.1224], ["N", 0.5, 0.3333, 0.1224], ["N", 0.6667, 0.6667, 0.1224], ["N", 0.8333, 1.0, 0.1224], ["N", 0.6667, 0.1667, 0.1224], ["N", 0.8333, 0.5, 0.1224], ["N", 0.0, 0.8333, 0.1224], ["N", 1.0, 0.3333, 0.1224], ["Ga", 0.1667, 0.6667, 0.1635], ["Ga", 0.3333, 1.0, 0.1635], ["Ga", 0.1667, 0.1667, 0.1635], ["Ga", 0.3333, 0.5, 0.1635], ["Ga", 0.5, 0.8333, 0.1635], ["Ga", 0.5, 0.3333, 0.1635], ["Ga", 0.6667, 0.6667, 0.1635], ["Ga", 0.8333, 1.0, 0.1635], ["Ga", 0.6667, 0.1667, 0.1635], ["Ga", 0.8333, 0.5, 0.1635], ["Ga", 0.0, 0.8333, 0.1635], ["Ga", 1.0, 0.3333, 0.1635], ["N", 0.0, 0.5, 0.1769], ["N", 0.1667, 0.8333, 0.1769], ["N", 0.0, 0.0, 0.1769], ["N", 0.1667, 0.3333, 0.1769], ["N", 0.3333, 0.6667, 0.1769], ["N", 0.3333, 0.1667, 0.1769], ["N", 0.5, 0.5, 0.1769], ["N", 0.6667, 0.8333, 0.1769], ["N", 0.5, 0.0, 0.1769], ["N", 0.6667, 0.3333, 0.1769], ["N", 0.8333, 0.6667, 0.1769], ["N", 0.8333, 0.1667, 0.1769], ["Ga", 0.0, 0.5, 0.218], ["Ga", 0.1667, 0.8333, 0.218], ["Ga", 0.0, 0.0, 0.218], ["Ga", 0.1667, 0.3333, 0.218], ["Ga", 0.3333, 0.6667, 0.218], ["Ga", 0.3333, 0.1667, 0.218], ["Ga", 0.5, 0.5, 0.218], ["Ga", 0.6667, 0.8333, 0.218], ["Ga", 0.5, 0.0, 0.218], ["Ga", 0.6667, 0.3333, 0.218], ["Ga", 0.8333, 0.6667, 0.218], ["Ga", 0.8333, 0.1667, 0.218], ["N", 0.1667, 0.6667, 0.2314], ["N", 0.3333, 1.0, 0.2314], ["N", 0.1667, 0.1667, 0.2314], ["N", 0.3333, 0.5, 0.2314], ["N", 0.5, 0.8333, 0.2314], ["N", 0.5, 0.3333, 0.2314], ["N", 0.6667, 0.6667, 0.2314], ["N", 0.8333, 1.0, 0.2314], ["N", 0.6667, 0.1667, 0.2314], ["N", 0.8333, 0.5, 0.2314], ["N", 0.0, 0.8333, 0.2314], ["N", 1.0, 0.3333, 0.2314], ["H", 0.3333, 1.0, 0.2528], ["H", 0.1667, 0.1667, 0.2528], ["H", 0.3333, 0.5, 0.2528], ["H", 0.5, 0.8333, 0.2528], ["H", 0.6667, 0.6667, 0.2528], ["H", 0.6667, 0.1667, 0.2528], ["H", 0.8333, 0.5, 0.2528], ["H", 0.0, 0.8333, 0.2528], ["H", 1.0, 0.3333, 0.2528], ["Y", 0.0806, 0.944, 0.7177], ["Si", 0.152, 0.6517, 0.9496], ["O", 0.3217, 0.8546, 0.6807], ["O", 0.5899, 0.3665, 0.7665], ["N", 0.1612, 0.0587, 0.6732], ["O", 0.7767, 0.0856, 0.6847], ["Y", 0.7408, 0.8763, 0.7095], ["O", 0.1975, 0.3462, 0.9606], ["O", 0.8376, 0.3403, 0.9086], ["O", 0.9061, 0.4158, 0.8167], ["O", 0.6288, 0.8094, 0.6254], ["O", 0.3463, 0.184, 0.9575], ["Y", 0.1748, 0.2562, 0.8745], ["Y", 0.0449, 0.3509, 0.9316], ["Y", 0.8884, 0.9847, 0.9272], ["N", 0.1019, 0.5944, 0.9167], ["O", 0.7763, 0.7228, 0.7877], ["O", 0.911, 0.8929, 0.8408], ["Si", 0.2578, 0.2164, 0.691], ["Si", 0.3535, 0.7485, 0.6995], ["O", 0.0145, 0.1713, 0.9048], ["Y", 0.7198, 0.5753, 0.7516], ["N", 0.4878, 0.0479, 0.9014], ["Y", 0.4579, 0.1638, 0.8678], ["O", 0.8596, 0.7557, 0.712], ["O", 0.89, 0.6088, 0.6645], ["Y", 0.5001, 0.8081, 0.9424], ["Y", 0.3638, 0.2968, 0.7695], ["Si", 0.8619, 0.3472, 0.6383], ["O", 0.5129, 0.0192, 0.6247], ["Y", 0.1143, 0.4442, 0.8114], ["O", 0.5705, 0.9422, 0.8555], ["Si", 0.4621, 0.6124, 0.8217], ["O", 0.2251, 0.6564, 0.7886], ["O", 0.1862, 0.7387, 0.8583], ["O", 0.897, 0.5448, 0.7606], ["O", 0.0856, 0.3851, 0.8567], ["O", 0.333, 0.6152, 0.8377], ["O", 0.1424, 0.8799, 0.8185], ["Y", 0.1105, 0.6934, 0.7541], ["N", 0.1589, 0.7995, 0.9603], ["N", 0.5413, 0.7603, 0.8011], ["O", 0.2247, 0.0844, 0.8556], ["O", 0.3169, 0.7394, 0.7325], ["Si", 0.7818, 0.2312, 0.6952], ["O", 0.1525, 0.2862, 0.6879], ["O", 0.6957, 0.3497, 0.9584], ["O", 0.5193, 0.809, 0.6931], ["N", 0.6465, 0.5784, 0.9187], ["O", 0.0376, 0.0173, 0.625], ["Y", 0.3251, 0.8182, 0.8243], ["Si", 0.684, 0.7994, 0.7793], ["O", 0.8545, 0.1622, 0.9568], ["Y", 0.8601, 0.5328, 0.9288], ["O", 0.9937, 0.489, 0.6259], ["O", 0.4376, 0.7748, 0.8985], ["Si", 0.2495, 0.0525, 0.8223], ["Y", 0.6305, 0.5148, 0.8748], ["Y", 0.8117, 0.3416, 0.7752], ["O", 0.8667, 0.5974, 0.878], ["O", 0.8047, 0.8694, 0.6655], ["Y", 0.6692, 0.1686, 0.9341], ["Y", 0.0581, 0.2672, 0.7347], ["O", 0.8921, 0.3491, 0.6718], ["Y", 0.1924, 0.9819, 0.9373], ["O", 0.5866, 0.591, 0.6559], ["Y", 0.9909, 0.9253, 0.7945], ["O", 0.2591, 0.174, 0.7239], ["Si", 0.8882, 0.6367, 0.6976], ["Si", 0.1778, 0.02, 0.6395], ["O", 0.6883, 0.802, 0.9587], ["Y", 0.5449, 0.9893, 0.6648], ["Y", 0.1289, 0.6764, 0.6577], ["O", 0.6538, 0.3431, 0.8578], ["O", 0.0271, 0.9978, 0.9607], ["Y", 0.8722, 0.4109, 0.8627], ["O", 0.3195, 0.1435, 0.6257], ["O", 0.8108, 0.6523, 0.9641], ["O", 0.2984, 0.6549, 0.9618], ["O", 0.6289, 0.2066, 0.6858], ["O", 0.8085, 0.7135, 0.6231], ["O", 0.7459, 0.4951, 0.7081], ["Y", 0.3239, 0.4866, 0.6576], ["O", 0.0045, 0.3266, 0.7738], ["O", 0.3912, 0.4785, 0.8005], ["Y", 0.3906, 0.6303, 0.7614], ["O", 0.5821, 0.6383, 0.8449], ["O", 0.2533, 0.429, 0.9056], ["O", 0.5271, 0.9896, 0.9621], ["O", 0.7969, 0.9597, 0.7903], ["N", 0.2076, 0.1367, 0.7984], ["O", 0.4107, 0.3182, 0.8883], ["Y", 0.6305, 0.4127, 0.6689], ["Y", 0.714, 0.8792, 0.8362], ["N", 0.6212, 0.7361, 0.7469], ["O", 0.8554, 0.2034, 0.6266], ["O", 0.4046, 0.3355, 0.6776], ["O", 0.8478, 0.273, 0.726], ["O", 0.9525, 0.0397, 0.7249], ["O", 0.0523, 0.6956, 0.7067], ["O", 0.7165, 0.3465, 0.6293], ["O", 0.1641, 0.3219, 0.6302], ["O", 0.0144, 0.5084, 0.9645], ["O", 0.1609, 0.8654, 0.6295], ["Si", 0.6696, 0.642, 0.9508], ["O", 0.2511, 0.5947, 0.6854], ["Y", 0.3857, 0.3798, 0.9336], ["Y", 0.241, 0.6007, 0.8822], ["Y", 0.9818, 0.1265, 0.6579], ["O", 0.0865, 0.8698, 0.7585], ["O", 0.4018, 0.058, 0.8241], ["O", 0.517, 0.5411, 0.9662], ["Y", 0.0349, 0.8201, 0.8652], ["Si", 0.5429, 0.9405, 0.8892], ["O", 0.2955, 0.6407, 0.6298], ["Si", 0.7102, 0.7445, 0.6434], ["O", 0.0309, 0.9149, 0.9055], ["O", 0.2799, 0.4163, 0.7475], ["O", 0.6806, 0.9701, 0.9095]]}, "structure_after_r2scan": {"lattice_angstrom": [[9.567, 5.524, 0.0], [-9.567, 5.524, 0.0], [0.0, 0.0, 47.663]], "sites_fractional": [["Ga", 0.0012, 0.503, 0.5876], ["Ga", 0.1654, 0.8407, 0.5896], ["Ga", 0.9996, 0.0016, 0.587], ["Ga", 0.1638, 0.3316, 0.5919], ["Ga", 0.3303, 0.671, 0.5931], ["Ga", 0.3293, 0.1649, 0.5885], ["Ga", 0.499, 0.5034, 0.5818], ["Ga", 0.6572, 0.8324, 0.5877], ["Ga", 0.4977, 0.0016, 0.5883], ["Ga", 0.6706, 0.3347, 0.5897], ["Ga", 0.8295, 0.673, 0.5881], ["Ga", 0.833, 0.1696, 0.5878], ["N", 0.1654, 0.6727, 0.5766], ["N", 0.3307, 0.0013, 0.5745], ["N", 0.1665, 0.1709, 0.5745], ["N", 0.3299, 0.5018, 0.5767], ["N", 0.4917, 0.8319, 0.5749], ["N", 0.5017, 0.3344, 0.5771], ["N", 0.6629, 0.669, 0.5729], ["N", 0.8301, 0.0006, 0.576], ["N", 0.6677, 0.1705, 0.5748], ["N", 0.8322, 0.5046, 0.5758], ["N", 0.999, 0.8351, 0.5746], ["N", 0.0018, 0.3361, 0.5751], ["Ga", 0.1674, 0.6685, 0.5351], ["Ga", 0.3327, 0.9993, 0.5342], ["Ga", 0.1668, 0.1681, 0.5343], ["Ga", 0.3301, 0.5004, 0.5346], ["Ga", 0.4978, 0.8325, 0.5346], ["Ga", 0.5004, 0.3316, 0.5341], ["Ga", 0.6678, 0.6684, 0.5327], ["Ga", 0.833, 0.0003, 0.5344], ["Ga", 0.6667, 0.1668, 0.5342], ["Ga", 0.8333, 0.5008, 0.5346], ["Ga", 0.0008, 0.8336, 0.5341], ["Ga", 0.0009, 0.3336, 0.5344], ["N", 0.0, 0.5, 0.5208], ["N", 0.1667, 0.8333, 0.5208], ["N", 0.0, 0.0, 0.5208], ["N", 0.1667, 0.3333, 0.5208], ["N", 0.3333, 0.6667, 0.5208], ["N", 0.3333, 0.1667, 0.5208], ["N", 0.5, 0.5, 0.5208], ["N", 0.6667, 0.8333, 0.5208], ["N", 0.5, 0.0, 0.5208], ["N", 0.6667, 0.3333, 0.5208], ["N", 0.8333, 0.6667, 0.5208], ["N", 0.8333, 0.1667, 0.5208], ["Ga", 0.0, 0.5, 0.4797], ["Ga", 0.1667, 0.8333, 0.4797], ["Ga", 0.0, 0.0, 0.4797], ["Ga", 0.1667, 0.3333, 0.4797], ["Ga", 0.3333, 0.6667, 0.4797], ["Ga", 0.3333, 0.1667, 0.4797], ["Ga", 0.5, 0.5, 0.4797], ["Ga", 0.6667, 0.8333, 0.4797], ["Ga", 0.5, 0.0, 0.4797], ["Ga", 0.6667, 0.3333, 0.4797], ["Ga", 0.8333, 0.6667, 0.4797], ["Ga", 0.8333, 0.1667, 0.4797], ["N", 0.1667, 0.6667, 0.4663], ["N", 0.3333, 1.0, 0.4663], ["N", 0.1667, 0.1667, 0.4663], ["N", 0.3333, 0.5, 0.4663], ["N", 0.5, 0.8333, 0.4663], ["N", 0.5, 0.3333, 0.4663], ["N", 0.6667, 0.6667, 0.4663], ["N", 0.8333, 1.0, 0.4663], ["N", 0.6667, 0.1667, 0.4663], ["N", 0.8333, 0.5, 0.4663], ["N", 0.0, 0.8333, 0.4663], ["N", 1.0, 0.3333, 0.4663], ["Ga", 0.1667, 0.6667, 0.4252], ["Ga", 0.3333, 1.0, 0.4252], ["Ga", 0.1667, 0.1667, 0.4252], ["Ga", 0.3333, 0.5, 0.4252], ["Ga", 0.5, 0.8333, 0.4252], ["Ga", 0.5, 0.3333, 0.4252], ["Ga", 0.6667, 0.6667, 0.4252], ["Ga", 0.8333, 1.0, 0.4252], ["Ga", 0.6667, 0.1667, 0.4252], ["Ga", 0.8333, 0.5, 0.4252], ["Ga", 0.0, 0.8333, 0.4252], ["Ga", 1.0, 0.3333, 0.4252], ["N", 0.0, 0.5, 0.4118], ["N", 0.1667, 0.8333, 0.4118], ["N", 0.0, 0.0, 0.4118], ["N", 0.1667, 0.3333, 0.4118], ["N", 0.3333, 0.6667, 0.4118], ["N", 0.3333, 0.1667, 0.4118], ["N", 0.5, 0.5, 0.4118], ["N", 0.6667, 0.8333, 0.4118], ["N", 0.5, 0.0, 0.4118], ["N", 0.6667, 0.3333, 0.4118], ["N", 0.8333, 0.6667, 0.4118], ["N", 0.8333, 0.1667, 0.4118], ["Ga", 0.0, 0.5, 0.3707], ["Ga", 0.1667, 0.8333, 0.3707], ["Ga", 0.0, 0.0, 0.3707], ["Ga", 0.1667, 0.3333, 0.3707], ["Ga", 0.3333, 0.6667, 0.3707], ["Ga", 0.3333, 0.1667, 0.3707], ["Ga", 0.5, 0.5, 0.3707], ["Ga", 0.6667, 0.8333, 0.3707], ["Ga", 0.5, 0.0, 0.3707], ["Ga", 0.6667, 0.3333, 0.3707], ["Ga", 0.8333, 0.6667, 0.3707], ["Ga", 0.8333, 0.1667, 0.3707], ["N", 0.1667, 0.6667, 0.3573], ["N", 0.3333, 1.0, 0.3573], ["N", 0.1667, 0.1667, 0.3573], ["N", 0.3333, 0.5, 0.3573], ["N", 0.5, 0.8333, 0.3573], ["N", 0.5, 0.3333, 0.3573], ["N", 0.6667, 0.6667, 0.3573], ["N", 0.8333, 1.0, 0.3573], ["N", 0.6667, 0.1667, 0.3573], ["N", 0.8333, 0.5, 0.3573], ["N", 0.0, 0.8333, 0.3573], ["N", 1.0, 0.3333, 0.3573], ["H", 0.3333, 1.0, 0.3359], ["H", 0.1667, 0.1667, 0.3359], ["H", 0.3333, 0.5, 0.3359], ["H", 0.5, 0.8333, 0.3359], ["H", 0.6667, 0.6667, 0.3359], ["H", 0.6667, 0.1667, 0.3359], ["H", 0.8333, 0.5, 0.3359], ["H", 0.0, 0.8333, 0.3359], ["H", 1.0, 0.3333, 0.3359], ["Ga", 0.999, 0.4954, 0.0035], ["Ga", 0.1672, 0.8284, 0.9997], ["Ga", 0.006, 0.9992, 0.9991], ["Ga", 0.1696, 0.3303, 0.9987], ["Ga", 0.3262, 0.6589, 0.002], ["Ga", 0.3363, 0.1685, 0.9969], ["Ga", 0.5003, 0.4998, 0.0045], ["Ga", 0.6724, 0.8293, 0.0013], ["Ga", 0.5031, 0.9985, 0.0], ["Ga", 0.6713, 0.3355, 0.997], ["Ga", 0.8375, 0.6654, 0.0022], ["Ga", 0.8369, 0.1641, 0.9964], ["N", 0.1661, 0.664, 0.0156], ["N", 0.3359, 0.0006, 0.0122], ["N", 0.1708, 0.1656, 0.013], ["N", 0.3315, 0.4971, 0.0147], ["N", 0.5012, 0.8266, 0.0126], ["N", 0.5031, 0.3313, 0.0126], ["N", 0.671, 0.6664, 0.0154], ["N", 0.8363, 0.9987, 0.0121], ["N", 0.6718, 0.1676, 0.012], ["N", 0.8327, 0.4973, 0.0143], ["N", 0.0026, 0.8325, 0.0139], ["N", 0.0008, 0.327, 0.013], ["Ga", 0.1666, 0.6671, 0.0555], ["Ga", 0.3335, 0.0008, 0.0535], ["Ga", 0.1678, 0.1668, 0.0537], ["Ga", 0.3317, 0.4991, 0.0551], ["Ga", 0.5002, 0.8326, 0.0542], ["Ga", 0.5003, 0.331, 0.0539], ["Ga", 0.6678, 0.6674, 0.0556], ["Ga", 0.8346, 0.0011, 0.0537], ["Ga", 0.6685, 0.1678, 0.0532], ["Ga", 0.8322, 0.499, 0.0548], ["Ga", 0.0007, 0.8338, 0.0544], ["Ga", 1.0, 0.3311, 0.054], ["N", 0.0, 0.5, 0.0679], ["N", 0.1667, 0.8333, 0.0679], ["N", 0.0, 0.0, 0.0679], ["N", 0.1667, 0.3333, 0.0679], ["N", 0.3333, 0.6667, 0.0679], ["N", 0.3333, 0.1667, 0.0679], ["N", 0.5, 0.5, 0.0679], ["N", 0.6667, 0.8333, 0.0679], ["N", 0.5, 0.0, 0.0679], ["N", 0.6667, 0.3333, 0.0679], ["N", 0.8333, 0.6667, 0.0679], ["N", 0.8333, 0.1667, 0.0679], ["Ga", 0.0, 0.5, 0.109], ["Ga", 0.1667, 0.8333, 0.109], ["Ga", 0.0, 0.0, 0.109], ["Ga", 0.1667, 0.3333, 0.109], ["Ga", 0.3333, 0.6667, 0.109], ["Ga", 0.3333, 0.1667, 0.109], ["Ga", 0.5, 0.5, 0.109], ["Ga", 0.6667, 0.8333, 0.109], ["Ga", 0.5, 0.0, 0.109], ["Ga", 0.6667, 0.3333, 0.109], ["Ga", 0.8333, 0.6667, 0.109], ["Ga", 0.8333, 0.1667, 0.109], ["N", 0.1667, 0.6667, 0.1224], ["N", 0.3333, 1.0, 0.1224], ["N", 0.1667, 0.1667, 0.1224], ["N", 0.3333, 0.5, 0.1224], ["N", 0.5, 0.8333, 0.1224], ["N", 0.5, 0.3333, 0.1224], ["N", 0.6667, 0.6667, 0.1224], ["N", 0.8333, 1.0, 0.1224], ["N", 0.6667, 0.1667, 0.1224], ["N", 0.8333, 0.5, 0.1224], ["N", 0.0, 0.8333, 0.1224], ["N", 1.0, 0.3333, 0.1224], ["Ga", 0.1667, 0.6667, 0.1635], ["Ga", 0.3333, 1.0, 0.1635], ["Ga", 0.1667, 0.1667, 0.1635], ["Ga", 0.3333, 0.5, 0.1635], ["Ga", 0.5, 0.8333, 0.1635], ["Ga", 0.5, 0.3333, 0.1635], ["Ga", 0.6667, 0.6667, 0.1635], ["Ga", 0.8333, 1.0, 0.1635], ["Ga", 0.6667, 0.1667, 0.1635], ["Ga", 0.8333, 0.5, 0.1635], ["Ga", 0.0, 0.8333, 0.1635], ["Ga", 1.0, 0.3333, 0.1635], ["N", 0.0, 0.5, 0.1769], ["N", 0.1667, 0.8333, 0.1769], ["N", 0.0, 0.0, 0.1769], ["N", 0.1667, 0.3333, 0.1769], ["N", 0.3333, 0.6667, 0.1769], ["N", 0.3333, 0.1667, 0.1769], ["N", 0.5, 0.5, 0.1769], ["N", 0.6667, 0.8333, 0.1769], ["N", 0.5, 0.0, 0.1769], ["N", 0.6667, 0.3333, 0.1769], ["N", 0.8333, 0.6667, 0.1769], ["N", 0.8333, 0.1667, 0.1769], ["Ga", 0.0, 0.5, 0.218], ["Ga", 0.1667, 0.8333, 0.218], ["Ga", 0.0, 0.0, 0.218], ["Ga", 0.1667, 0.3333, 0.218], ["Ga", 0.3333, 0.6667, 0.218], ["Ga", 0.3333, 0.1667, 0.218], ["Ga", 0.5, 0.5, 0.218], ["Ga", 0.6667, 0.8333, 0.218], ["Ga", 0.5, 0.0, 0.218], ["Ga", 0.6667, 0.3333, 0.218], ["Ga", 0.8333, 0.6667, 0.218], ["Ga", 0.8333, 0.1667, 0.218], ["N", 0.1667, 0.6667, 0.2314], ["N", 0.3333, 1.0, 0.2314], ["N", 0.1667, 0.1667, 0.2314], ["N", 0.3333, 0.5, 0.2314], ["N", 0.5, 0.8333, 0.2314], ["N", 0.5, 0.3333, 0.2314], ["N", 0.6667, 0.6667, 0.2314], ["N", 0.8333, 1.0, 0.2314], ["N", 0.6667, 0.1667, 0.2314], ["N", 0.8333, 0.5, 0.2314], ["N", 0.0, 0.8333, 0.2314], ["N", 1.0, 0.3333, 0.2314], ["H", 0.3333, 1.0, 0.2528], ["H", 0.1667, 0.1667, 0.2528], ["H", 0.3333, 0.5, 0.2528], ["H", 0.5, 0.8333, 0.2528], ["H", 0.6667, 0.6667, 0.2528], ["H", 0.6667, 0.1667, 0.2528], ["H", 0.8333, 0.5, 0.2528], ["H", 0.0, 0.8333, 0.2528], ["H", 1.0, 0.3333, 0.2528], ["Y", 0.0589, 0.934, 0.7178], ["Si", 0.1468, 0.6509, 0.9501], ["O", 0.3004, 0.8476, 0.6818], ["O", 0.5607, 0.3615, 0.7673], ["N", 0.1498, 0.0531, 0.6737], ["O", 0.7511, 0.0742, 0.6845], ["Y", 0.7173, 0.8639, 0.7096], ["O", 0.1909, 0.3449, 0.9609], ["O", 0.8342, 0.3369, 0.909], ["O", 0.8884, 0.401, 0.8168], ["O", 0.62, 0.8012, 0.6247], ["O", 0.3366, 0.179, 0.9578], ["Y", 0.1651, 0.2536, 0.8744], ["Y", 0.0374, 0.3472, 0.9316], ["Y", 0.879, 0.9793, 0.9275], ["N", 0.095, 0.5948, 0.9174], ["O", 0.7533, 0.7116, 0.7886], ["O", 0.888, 0.8784, 0.8419], ["Si", 0.2392, 0.2105, 0.6917], ["Si", 0.3304, 0.7385, 0.6999], ["O", 0.0115, 0.1657, 0.9058], ["Y", 0.6972, 0.5652, 0.7522], ["N", 0.4808, 0.0468, 0.902], ["Y", 0.4429, 0.1552, 0.8678], ["O", 0.8362, 0.745, 0.7124], ["O", 0.8718, 0.5993, 0.6653], ["Y", 0.4934, 0.803, 0.9416], ["Y", 0.3381, 0.2874, 0.7705], ["Si", 0.8502, 0.3413, 0.6388], ["O", 0.5033, 0.0138, 0.625], ["Y", 0.0994, 0.4343, 0.8113], ["O", 0.5619, 0.9421, 0.8556], ["Si", 0.4386, 0.6038, 0.8219], ["O", 0.2038, 0.6487, 0.7889], ["O", 0.1719, 0.7366, 0.8592], ["O", 0.8756, 0.5351, 0.7612], ["O", 0.0692, 0.3776, 0.857], ["O", 0.3134, 0.6126, 0.838], ["O", 0.1209, 0.8713, 0.8193], ["Y", 0.0885, 0.6854, 0.7548], ["N", 0.1559, 0.7997, 0.961], ["N", 0.5206, 0.7497, 0.8013], ["O", 0.2058, 0.0743, 0.857], ["O", 0.2955, 0.7307, 0.7329], ["Si", 0.7597, 0.2205, 0.6955], ["O", 0.1327, 0.2777, 0.6877], ["O", 0.6911, 0.3453, 0.9586], ["O", 0.4949, 0.7947, 0.6929], ["N", 0.6333, 0.5806, 0.9179], ["O", 0.0284, 0.0166, 0.6253], ["Y", 0.3029, 0.8111, 0.8241], ["Si", 0.663, 0.7895, 0.7795], ["O", 0.8498, 0.1593, 0.9572], ["Y", 0.8574, 0.5319, 0.9279], ["O", 0.9835, 0.484, 0.6268], ["O", 0.4258, 0.7725, 0.8982], ["Si", 0.2274, 0.0443, 0.8234], ["Y", 0.6162, 0.5076, 0.8747], ["Y", 0.7973, 0.332, 0.7753], ["O", 0.8532, 0.5864, 0.8789], ["O", 0.7912, 0.8622, 0.6656], ["Y", 0.6629, 0.165, 0.9339], ["Y", 0.0399, 0.2584, 0.7344], ["O", 0.871, 0.34, 0.6726], ["Y", 0.1816, 0.9767, 0.9371], ["O", 0.5754, 0.5839, 0.6553], ["Y", 0.9686, 0.9139, 0.7954], ["O", 0.2328, 0.1663, 0.7247], ["Si", 0.8675, 0.6277, 0.6982], ["Si", 0.1678, 0.0187, 0.6399], ["O", 0.6807, 0.7974, 0.9594], ["Y", 0.5216, 0.9805, 0.6655], ["Y", 0.1094, 0.6723, 0.6583], ["O", 0.6392, 0.3339, 0.8589], ["O", 0.0189, 0.9929, 0.961], ["Y", 0.8571, 0.4001, 0.8626], ["O", 0.3112, 0.1421, 0.6263], ["O", 0.8013, 0.645, 0.9636], ["O", 0.2945, 0.6546, 0.9622], ["O", 0.607, 0.1979, 0.6865], ["O", 0.8034, 0.7094, 0.6234], ["O", 0.7259, 0.4851, 0.7086], ["Y", 0.311, 0.4852, 0.658], ["O", 0.9877, 0.3195, 0.7735], ["O", 0.3584, 0.467, 0.8016], ["Y", 0.3701, 0.6224, 0.7616], ["O", 0.5563, 0.6236, 0.8452], ["O", 0.2424, 0.4264, 0.9055], ["O", 0.5275, 0.985, 0.9625], ["O", 0.7769, 0.9492, 0.7908], ["N", 0.1825, 0.1283, 0.8001], ["O", 0.3981, 0.3109, 0.8888], ["Y", 0.6128, 0.4029, 0.6695], ["Y", 0.6934, 0.8668, 0.8363], ["N", 0.6006, 0.7279, 0.7472], ["O", 0.8489, 0.2001, 0.6271], ["O", 0.3885, 0.3319, 0.6795], ["O", 0.8241, 0.2597, 0.7264], ["O", 0.9308, 0.0321, 0.7222], ["O", 0.0319, 0.6902, 0.7075], ["O", 0.7057, 0.341, 0.6294], ["O", 0.1641, 0.3244, 0.63], ["O", 0.0109, 0.5071, 0.965], ["O", 0.1515, 0.864, 0.6298], ["Si", 0.6611, 0.638, 0.9504], ["O", 0.2253, 0.586, 0.6856], ["Y", 0.3752, 0.3758, 0.9335], ["Y", 0.2281, 0.598, 0.8824], ["Y", 0.9604, 0.1101, 0.6596], ["O", 0.0624, 0.861, 0.7589], ["O", 0.3799, 0.0496, 0.8244], ["O", 0.511, 0.534, 0.9664], ["Y", 0.0163, 0.8105, 0.8659], ["Si", 0.5332, 0.9384, 0.8892], ["O", 0.2892, 0.6427, 0.6303], ["Si", 0.7007, 0.7375, 0.6431], ["O", 0.0115, 0.8982, 0.9068], ["O", 0.2581, 0.4093, 0.7476], ["O", 0.6707, 0.9647, 0.9096]]}, "definitions": "The barrier for holes is the channel's valence edge less the insulator's, and that for electrons is the insulator's conduction edge less the channel's. By our own rule, the glass's valence edge passes over one filled level for every 20 anions, which in oxides usually puts it 0.2 to 0.7 eV under the highest, and with nitrogen can put it further. Its conduction edge passes over up to as many empty levels that are spread over fewer than ten atoms.", "run_times": ["r²SCAN and HSE06 on the channel's crystal (4 atoms): 11 s on 16 vCPUs (Intel Xeon).", "melt, quench and vibrations of the glass with PET-MAD, 6 runs (103 atoms): 1,673 to 2,345 s each on 4 vCPUs (AMD EPYC).", "r²SCAN relaxation of the glass in the DFT code, 6 runs (103 atoms): 147 to 451 s each on 16 vCPUs (AMD EPYC, Intel Xeon).", "levels of the glass in the DFT code, once with HSE06 and twice with dielectric-dependent PBE0, 6 runs (103 atoms): 207 to 325 s each on 16 vCPUs (AMD EPYC, Intel Xeon).", "melt and quench of the insulator on the channel with PET-MAD, 10 runs (287 atoms): 1,504 to 4,053 s each on 16 vCPUs (AMD EPYC).", "r²SCAN relaxation of the stack in the DFT code, 10 runs (377 atoms): 368 to 850 s each on 16 vCPUs (AMD EPYC, Intel Xeon)."]}